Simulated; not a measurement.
{"formula": "C8H6O5Zn", "space_group": "C2/c", "property": "spin–orbit splittings at the band edges", "method": {"name": "r²SCAN with spin–orbit coupling", "program": "dft", "known_error": "In our tests on 11 semiconductors with no atom heavier than tellurium, r²SCAN's split-off energies were typically 5% under the measured ones (in Carrier and Wei, arXiv:cond-mat/0403409), while its gaps are usually too narrow, and its spin splittings have had only one test against measurement (Sakano et al., arXiv:1205.3005)."}, "notes": ["The bands, and so the gap, were made self-consistent with spin–orbit coupling, with no atom moved.", "The crystal has an inversion, which with time reversal keeps every level twofold, so no band's spins are split.", "Coordinates of k are in the reciprocal axes of the conventional cell.", "The remaining notes are on the crystal's structure and ground state.", "The gap in r²SCAN+rVV10 is typically 20 to 30% too narrow, by our tests."], "values": {"r²SCAN_gap_without_the_coupling_eV": 3.33, "r²SCAN_gap_with_the_coupling_eV": 3.33, "valence_top_at": "Γ", "conduction_bottom_at": "zone-boundary point k = (0.5, 0.5, −0.5)", "valence_spin_splitting_meV": 0, "valence_spin_splitting_coefficient_α_eV_Å": 0, "conduction_spin_splitting_meV": 0, "conduction_spin_splitting_coefficient_α_eV_Å": 0}, "structure": {"cell": {"a": 17.934, "b": 6.446, "c": 6.862, "beta": 92.5}, "sites": [["Zn", "4e", 0, 0.1897, 0.25], ["H", "8f", 0.0231, 0.4095, 0.848], ["H", "8f", 0.1392, 0.4626, 0.0701], ["H", "8f", 0.233, 0.1046, 0.3661], ["C", "8f", 0.1024, 0.0851, 0.9257], ["C", "8f", 0.1787, 0.1708, 0.9632], ["C", "8f", 0.1879, 0.3709, 0.0388], ["C", "8f", 0.2411, 0.0503, 0.9245], ["O", "4e", 0, 0.4959, 0.25], ["O", "8f", 0.0459, 0.193, 0.9653], ["O", "8f", 0.0972, 0.0947, 0.3525]], "relaxed_in": "r²SCAN+rVV10", "starting_structure": "a measured one from the Crystallography Open Database"}, "ground_state": {"method": "r²SCAN+rVV10", "program": "dft", "energy_above_hull_meV_per_atom": 148, "magnetic_order": "none"}, "notes_on_the_results": {"notes": ["Without the coupling, neither edge is a threefold level that lies clear of the other bands, so no split-off energy is given."]}, "run_times": {"this_property": ["r²SCAN single point (40 atoms, 24 k-points): 10 s on 4 vCPUs (AMD EPYC).", "r²SCAN single point (40 atoms, 120 k-points): 14 s on 16 vCPUs (AMD EPYC).", "r²SCAN single point with band energies, 3 runs (40 atoms, 24 k-points): from 8 s (bands at 17 k-points) to 14 s (bands at 63 k-points) on 16 vCPUs (AMD EPYC), summing to 35 s.", "r²SCAN+SOC single point with band energies (40 atoms, 24 k-points, with a search for the band edges over many further k-points): 22 s on 16 vCPUs (AMD EPYC).", "Together these used 20 vCPU-minutes."]}}